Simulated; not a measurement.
{"formula": "WB4", "space_group": "P6_3/mmc", "property": "the thermal expansion, the Grüneisen parameter, and the volume and bulk modulus when warm", "method": {"name": "quasi-harmonic phonons, starting from the crystal as relaxed in r²SCAN", "program": "The DFT code; the learned potential PET-OMAD; the learned potential PET-MAD; the learned potential PET-OMat", "settings": {"functional": "PBEsol", "axes": false}, "run_in": "PBEsol", "by_quantity": ["bulk modulus: PBEsol, Reuss's bound at 300 K, on the crystal relaxed again in that", "Grüneisen parameter: PBEsol, quasi-harmonic to first order, at 300 K, on the crystal relaxed again in that", "heat capacity: PBEsol, quasi-harmonic to first order, at constant pressure, with the electrons' part, if any, at 300 K, on the crystal relaxed again in that", "linear thermal expansion: PBEsol, quasi-harmonic to first order, at 300 K, on the crystal relaxed again in that; a mean over directions", "mean linear thermal expansion: PBEsol, quasi-harmonic to first order, on the crystal relaxed again in that; a mean over directions"], "in_general": "Phonons at a few wavevectors are calculated with the crystal pulled and pushed, after relaxing it in the chosen functional. Grüneisen's relation gives the expansion, at the volume of 0 K. Further anharmonicity and magnetic disorder are left out. For 50 simple crystals at 300 K, PBEsol and r²SCAN were typically 5–10% off measurement, and one time in ten a quarter off (Adachi, 2009; Corruccini and Gniewek, 1961; others). The DFT code gives the forces and stresses. Our own scripts take the compliance and the phonons by finite differences, and sum over the modes. Learned potentials, on structures that they relaxed, usually guide the choice of wavevectors and swelling.", "caveats": ["Learned potentials only chose its wavevectors and screened its stability.", "This first-order formula was chosen here over the full quasi-harmonic one because it matched measured expansions better, and this crystal may have been among those compared.", "Two compounds called WB₄ have this group. This is the stoichiometric one, made under high pressure, and a model of the usual one, which is about WB₄.₂, is calculated apart."]}, "structure": {"cell": {"a": 2.951, "c": 10.953}, "sites": [["W", "2c", "1/3", "2/3", 0.25], ["B", "4f", "1/3", "2/3", 0.0458], ["B", "4f", "1/3", "2/3", 0.6112]], "relaxed_in": "r²SCAN", "starting_structure": "a calculated one from the Open Quantum Materials Database"}, "values": {"mean_linear_thermal_expansion_at_300_K_by_PBEsol_in_10⁻⁶/K": 4.1, "mean_linear_thermal_expansion_from_300_to_1000_K_by_PBEsol_in_10⁻⁶/K": 6.1, "mean_Grüneisen_parameter_at_300_K_by_PBEsol": 1.23, "thermal_pressure_coefficient_at_300_K_by_PBEsol_in_MPa/K": 3.57, "Reuss_bulk_modulus_at_300_K_by_PBEsol_in_GPa": "287.8 (and 297.8 at 0 K without vibrations)", "heat_capacity_at_constant_pressure_at_300_K_by_PBEsol_in_J/(K·mol_of_atoms)": 14.5, "volume_at_300_K_with_vibrations_by_PBEsol_in_Å³_per_atom": "8.26 (and 8.17 without them)", "mean_linear_thermal_expansion_at_300_K_in_the_full_quasi-harmonic_approximation_by_PBEsol_in_10⁻⁶/K": 4.2, "share_of_the_positive_part_of_the_expansion_at_300_K_that_modes_with_a_negative_Grüneisen_parameter_cancel_by_PBEsol_in_%": 0}, "notes_on_the_results": {"notes": ["Thermal expansion, quasi-harmonic to first order, in the DFT code with PBEsol, after relaxing the crystal again in that method, to 8.17 Å³ per atom. The phonons are frozen waves at 2 special wavevectors, in supercells of up to 40 atoms, with the crystal pulled and pushed by up to 0.8%. The wavevectors were chosen by the learned potentials PET-OMAD and PET-MAD, which give 5.9 and 5.1 × 10⁻⁶/K for the mean coefficient, on structures that the potentials relaxed and DFT didn't. In our tests such a set typically missed a denser one's mean coefficient by 1%, and one time in ten by 4%.", "At 300 K the mean linear coefficient is 4.1 × 10⁻⁶/K. The mean coefficient is 0.9 at 100 K, 2.6 at 200 K, 5.1 at 400 K, 5.8 at 500 K, 6.4 at 700 K, 6.9 at 1000 K and 7.0 at 1300 K, and averages 6.1 from 300 to 1000 K. The modes and the stiffness are kept as at 0 K, so a real crystal's coefficient usually rises further when hot.", "At 300 K the coefficient is the mean Grüneisen parameter, 1.23, times the heat capacity, 2.90 J/(K cm³), over three times the bulk modulus, 289.4 GPa by Reuss's bound, all at the volume that zero-point motion gives at 0 K. The first two multiply to the thermal pressure coefficient, by which the pressure rises at fixed volume: 3.57 MPa/K. The full quasi-harmonic approximation, which lets the crystal soften as it swells and here, as a simplification, takes each frequency as a straight line in the strain, gives 4.2 × 10⁻⁶/K, which is no surer.", "The lowest third of the modes, at 290 cm⁻¹ on average and with 59% of their kinetic energy on W, have a Grüneisen parameter of 1.20, and add 1.9 × 10⁻⁶/K to the mean coefficient. For the middle third (589 cm⁻¹, 99% on B) those are 1.19 and 1.2, and for the highest (786 cm⁻¹, 100% on B) 1.38 and 0.9. In our test, a finer set of wavevectors typically moved such a parameter by under 0.1, but by up to 0.4, and a frequency by up to 6%. No mode at these wavevectors has a negative Grüneisen parameter.", "Zero-point motion changes the static crystal's volume by +0.88%, and warming to 300 K by a further +0.16%, which makes 8.26 Å³ per atom. That takes the bulk modulus from the static crystal's 297.8 GPa to 287.8. The heat capacity at 300 K is 14.4 J/(K·mol of atoms) at constant volume, and 14.5 at constant pressure. Of each, 0.1 is the electrons'.", "The calculated modes' frequencies follow, in cm⁻¹ at the volume of 0 K, with each one's Grüneisen parameter under an even pressure in brackets. At q = (1/4, 0, 0), which stands for 50.0% of the zone: 129 (0.85), 148 (1.05), 150 (1.18), 178 (1.36), 183 (1.59), 203 (0.90), 367 (0.88), 396 (0.86), 452 (1.24), 453 (1.51), 470 (1.22), 472 (1.19), 475 (1.22), 521 (1.17), 534 (1.16), 545 (1.15), 626 (1.22), 631 (1.29), 673 (1.45), 675 (1.42), 699 (1.54), 700 (1.36), 705 (1.55), 707 (1.34), 721 (1.37), 735 (1.37), 886 (1.27), 900 (1.25), 909 (1.26), 922 (1.22). At q = (1/4, 1/4, 0), which stands for 50.0% of the zone: 191 (1.33), 192 (1.24), 208 (1.66), 211 (1.04), 215 (1.70), 219 (0.90), 487 (1.04), 489 (0.88), 515 (1.03), 532 (1.18), 535 (1.05), 542 (1.13), 555 (1.12), 564 (1.06), 613 (1.15), 616 (1.26), 616 (1.20), 620 (1.27), 682 (1.37), 693 (1.52), 698 (1.58), 701 (1.45), 711 (1.33), 714 (1.44), 716 (1.40), 718 (1.32), 888 (1.30), 890 (1.29), 895 (1.29), 906 (1.26). Here q is in the reciprocal axes of the conventional cell.", "In DFT the crystal is stable at the wavevectors that were calculated, near the volume that zero-point motion gives it, and hasn't been tested elsewhere. The electrons are smeared by 0.25 eV, which can hide an instability that comes from states near the Fermi level. The crystal is stable throughout the zone in the learned potentials PET-OMAD, PET-MAD and PET-OMat, on structures that the potentials relaxed and DFT didn't. Left out are defects, melting and other changes of phase, and any anharmonicity beyond the modes' shift with strain."], "on_the_method": {"caveats": ["The wavevectors were chosen by the learned potentials PET-OMAD and PET-MAD, which give 5.9 and 5.1 × 10⁻⁶/K for the mean coefficient, on structures that the potentials relaxed and DFT didn't. In our tests such a set typically missed a denser one's mean coefficient by 1%, and one time in ten by 4%.", "For the middle third (589 cm⁻¹, 99% on B) those are 1.19 and 1.2, and for the highest (786 cm⁻¹, 100% on B) 1.38 and 0.9. In our test, a finer set of wavevectors typically moved such a parameter by under 0.1, but by up to 0.4, and a frequency by up to 6%."]}}, "run_times": {"this_calculation": ["PBEsol single point, 14 runs (10 atoms): from 4 s (192 k-points) to 7 s (900 k-points) on 4 vCPUs, summing to 85 s.", "PBEsol single point, 20 runs (40 atoms): from 11 s to 57 s (both of those: 96 k-points) on 16 vCPUs, summing to 8.2 min.", "PBEsol relaxation (10 atoms, 676 k-points, 7 steps): 8 s on 4 vCPUs (AMD EPYC).", "PBEsol relaxation (10 atoms, 1,445 k-points, 5 steps): 11 s on 16 vCPUs (Intel Xeon).", "The learned potential PET-OMAD, relaxation, and quasi-harmonic phonons in supercells (10-atom unit cell): 78 s on 4 vCPUs (Intel Xeon).", "The learned potential PET-MAD, relaxation, and quasi-harmonic phonons in supercells (10-atom unit cell): 2.0 min on 4 vCPUs (Intel Xeon).", "The learned potential PET-OMat, relaxation, and quasi-harmonic phonons in supercells (10-atom unit cell): 65 s on 4 vCPUs (Intel Xeon).", "Together these used 2.6 vCPU-hours."]}}